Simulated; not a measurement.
{"formula": "Rb2ZnMnF6", "space_group": "Fm-3m", "property": "orbital make-up of the electronic states", "method": {"name": "r²SCAN+U (U = 1.7 eV on Mn), with Löwdin's projections of the states", "program": "our DFT code", "known_error": "In our tests on eleven compounds of Cr to Ni, VASP's U, which acts on other orbitals than our DFT code's, gave the d states 1 to 9 points more of the valence edge, in one made the lowest empty state another band's, and moved the d states' centre up by up to 0.4 eV and the anion's p down by up to 0.6 in the five where those were compared, while another choice of orbitals often changes a share by 10 to 60% of itself."}, "notes": ["Our DFT code projects the states on free atoms' orbitals, made orthogonal by Löwdin's method, and our own script averages over energy, so counts and shares are approximate.", "A shell's centre is the mean energy of the middle 80% of its filled states, over all its element's atoms, and its marks are the means around their 10% and 90% points. Its count includes its share of the bonds, so a formally empty shell has one too.", "What a shell has below the lowest energy that is counted, as in the 2s bands of N, O and F, is left out, so its count can be short.", "In our tests against measurement (in arXiv:1505.05245 and arXiv:2007.11150), r²SCAN put the d states of Zn and Cd 1.6 to 3.2 eV too high.", "Energies are from the valence-band top, and states are counted down to −12 eV, or −17 for Rb 4p and Zn 3d. A shell may have gaps between its marks, so its centre is a mean and needn't be a level. Weight in a distant band can pull a mark far out, and the centre too.", "The U lowers the filled states of the shell that it acts on and raises the empty ones, so these figures depend on its size.", "The shares of the highest filled and the lowest empty state are means over any states that are degenerate with them. Those within 0.3 eV can differ, since a flatter band nearby can outweigh that state.", "These states are calculated without spin–orbit coupling, which would split Rb 4p.", "The remaining notes are on the crystal's structure and ground state.", "In our tests on five chlorides and bromides, the gap in r²SCAN with a U was up to 1.5 eV too narrow. We have tested no fluoride, whose gap may be several eV too narrow.", "r²SCAN+U can choose the wrong magnetic order, or give one to a crystal that really has none."], "caution": "Some of these results are doubtful; see the notes after them.", "values": {"filled_shells": {"Rb 4p": {"electrons_per_atom": 6.0, "centre_eV": -9.4, "lower_mark_eV": -9.6, "upper_mark_eV": -8.9}, "Zn 3d": {"electrons_per_atom": 10.0, "centre_eV": -4.75, "lower_mark_eV": -6.2, "upper_mark_eV": -2.8}, "Mn 3d": {"electrons_per_atom": 5.1, "centre_eV": -1.96, "lower_mark_eV": -5.0, "upper_mark_eV": -0.4}, "F 2p": {"electrons_per_atom": 5.8, "centre_eV": -4.06, "lower_mark_eV": -6.0, "upper_mark_eV": -2.9}}, "shares_within_0.3_eV_of_the_valence_band_top_percent": {"Mn 3d": 61, "F 2p": 33, "Zn 3d": 4, "the rest": 2}, "shares_within_0.3_eV_of_the_conduction_band_bottom_percent": {"F 2p": 3, "the rest": 97}, "shares_of_the_highest_filled_state_percent": {"Mn 3d": 57, "F 2p": 37, "Zn 3d": 5, "the rest": 1}, "shares_of_the_lowest_empty_state_percent": {"F 2p": 1, "the rest": 99}}, "structure": {"cell": {"a": 8.345}, "sites": [["Rb", "8c", 0.25, 0.25, 0.25], ["Zn", "4a", 0, 0, 0], ["Mn", "4b", 0.5, 0.5, 0.5], ["F", "24e", 0.2453, 0, 0]], "relaxed_in": "r²SCAN+U (U = 1.7 eV on Mn)", "starting_structure": "a calculated one from the Alexandria database"}, "ground_state": {"method": "r²SCAN+U", "program": "our DFT code", "energy_above_hull_meV_per_atom": 0, "magnetic_order": "antiferromagnetic"}, "notes_on_the_results": {"notes": ["The highest energy at which Rb 4p holds most of the states is −9.16 eV, and the next band begins 2.20 eV above that.", "The rest of the states lies in shells that aren't named, such as most elements' outer s, or in no orbital, as between the atoms. At the conduction-band bottom it is so large that the named shells are a poor description. Most metals' empty p shells aren't projected on, so their neighbours' counts and shares take in part of that weight."]}, "run_times": {"this_property": ["Our DFT code, r²SCAN+U single point with density of states (20 atoms, 75 k-points, 700-point k-mesh for the density of states, spin-polarised): 71 s on 16 vCPUs (Intel Xeon)."]}}